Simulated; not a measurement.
{"formula": "SrMg4Ni", "space_group": "Pmma", "property": "plasma frequency and Fermi velocity", "method": {"name": "r²SCAN", "program": "The DFT code and BoltzTraP2 26.3.1", "known_error": "In our tests on 28 metals, its plasma frequencies missed the measured ones by 13% in the median and were mostly too high, most of all in the magnets Fe and FeSn, at 1.7 and 2.6 times the measured."}, "notes": ["BoltzTraP2 interpolated the bands from 5940 irreducible k-points. The sums over the Fermi surface are at 300 K, without spin–orbit coupling. The plasma frequency is Drude's, unscreened. All electrons are taken to have one mean free path λ, which isn't calculated. Correlations that make electrons heavier are left out."], "structure": {"cell": {"a": 8.763, "b": 4.217, "c": 7.802}, "sites": [["Sr", "2e", 0.25, 0, 0.4121], ["Mg", "2a", 0, 0, 0], ["Mg", "2f", 0.25, 0.5, 0.0394], ["Mg", "4j", 0.0713, 0.5, 0.7161], ["Ni", "2e", 0.25, 0, 0.816]], "relaxed_in": "r²SCAN", "starting_structure": "a calculated one from the Alexandria database"}, "values": {"plasma_frequency_eV": 4.33, "rms_fermi_velocity_1e5_m_per_s": 5.39, "resistivity_times_mean_free_path_1e-16_ohm_m2": 15.2, "lowest_plasma_frequency_eV": 3.53, "highest_plasma_frequency_eV": 4.77, "resistivity_times_mean_free_path_along_best_axis_1e-16_ohm_m2": 13.0, "resistivity_times_mean_free_path_along_worst_axis_1e-16_ohm_m2": 22.5}, "ground_state": {"method": "r²SCAN", "program": "dft", "energy_above_hull_meV_per_atom": 44, "magnetic_order": "none"}, "notes_on_the_results": {"notes": ["The plasma frequency is 4.77 eV along a, 4.60 along b and 3.53 along c, with a root mean square of 4.33. On their own k-mesh, these sums have 0.59 states per eV and atom at the Fermi level.", "The resistivity times λ is 13.0 × 10⁻¹⁶ Ω m² along b, 13.2 along a and 22.5 along c, with a harmonic mean of 15.2."]}, "run_times": {"this_property": ["r²SCAN single point with band energies, 15 runs (12 atoms, 168 k-points): from 10 s (bands at 60 k-points) to 50 s (bands at 1,485 k-points) on 16 vCPUs (AMD EPYC), summing to 7.0 min.", "BoltzTraP2, band interpolation and Boltzmann transport, 5 runs (12 atoms, 8 bands): from 5 s (60 irreducible k-points) to 43 s (2,176 irreducible k-points) on 4 vCPUs (AMD EPYC), summing to 77 s.", "BoltzTraP2, band interpolation and Boltzmann transport (12 atoms, 8 bands, 5,940 irreducible k-points): 1.9 min on 32 vCPUs (Intel Xeon).", "Together these used 3.0 vCPU-hours."]}}